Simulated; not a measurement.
{"formula": "KTlPtF6", "space_group": "P-31c", "property": "orbital make-up of the electronic states", "method": {"name": "r²SCAN, with Löwdin's projections of the states", "program": "our DFT code", "known_error": "In our tests on 61 crystals, our DFT code and VASP agreed within 0.05 eV on a centre and 1 point on a share nine times in ten, but another choice of orbitals often changes a share by 10 to 60% of itself, and typically moves a centre by 0.1 eV, or by 0.3 for an early metal's d and 0.7 for a metal's p."}, "notes": ["Our DFT code projects the states on free atoms' orbitals, made orthogonal by Löwdin's method, and our own script averages over energy, so counts and shares are approximate.", "A shell's centre is the mean energy of the middle 80% of its filled states, over all its element's atoms, and its marks are the means around their 10% and 90% points. Its count includes its share of the bonds, so a formally empty shell has one too.", "What a shell has below the lowest energy that is counted, as in the 2s bands of N, O and F, is left out, so its count can be short.", "Energies are from the valence-band top, and states are counted down to −12 eV, or −17 for K 3p and Tl 6s. A shell may have gaps between its marks, so its centre is a mean and needn't be a level. Weight in a distant band can pull a mark far out, and the centre too.", "The shares of the highest filled and the lowest empty state are means over any states that are degenerate with them. Those within 0.3 eV can differ, since a flatter band nearby can outweigh that state.", "The rest of the states lies in shells that aren't named, such as most elements' outer s, or in no orbital, as between the atoms. Most metals' empty p shells aren't projected on, so their neighbours' counts and shares take in part of that weight.", "These states are calculated without spin–orbit coupling, which would split Pt 5d and Tl 6p.", "The remaining notes are on the crystal's structure and ground state.", "In our tests on compounds of Rh, Ir, Pd, Pt or Au with oxygen or a halogen, the gap in r²SCAN was typically 30 to 50% narrower than HSE06's, which may itself be too wide."], "structure": {"cell": {"a": 6.461, "c": 9.133}, "sites": [["K", "2c", "1/3", "2/3", 0.25], ["Tl", "2b", 0, 0, 0], ["Pt", "2d", "2/3", "1/3", 0.25], ["F", "12i", 0.0821, 0.4157, 0.6318]], "relaxed_in": "r²SCAN", "starting_structure": "a calculated one from the Alexandria database"}, "values": {"filled_shells": {"K 3p": {"electrons_per_atom": 6.0, "centre_eV": -11.35, "lower_mark_eV": -11.4, "upper_mark_eV": -11.3}, "Tl 6s": {"electrons_per_atom": 1.9, "centre_eV": -2.3, "lower_mark_eV": -5.3, "upper_mark_eV": -0.8}, "Tl 6p": {"electrons_per_atom": 0.3, "centre_eV": -3.81, "lower_mark_eV": -6.5, "upper_mark_eV": -0.8}, "Pt 5d": {"electrons_per_atom": 7.4, "centre_eV": -3.35, "lower_mark_eV": -6.5, "upper_mark_eV": -0.4}, "F 2p": {"electrons_per_atom": 5.6, "centre_eV": -3.65, "lower_mark_eV": -6.0, "upper_mark_eV": -1.7}}, "shares_within_0.3_eV_of_the_valence_band_top_percent": {"F 2p": 44, "Pt 5d": 42, "Tl 6s": 12, "the rest": 2}, "shares_within_0.3_eV_of_the_conduction_band_bottom_percent": {"Pt 5d": 54, "F 2p": 36, "Tl 6p": 4, "the rest": 6}, "shares_of_the_highest_filled_state_percent": {"F 2p": 45, "Pt 5d": 37, "Tl 6s": 16, "the rest": 1}, "shares_of_the_lowest_empty_state_percent": {"Pt 5d": 53, "F 2p": 31, "Tl 6p": 9, "the rest": 7}}, "ground_state": {"method": "r²SCAN", "program": "our DFT code", "energy_above_hull_meV_per_atom": 43, "magnetic_order": "none"}, "notes_on_the_results": {"notes": ["The highest energy at which K 3p holds most of the states is −11.32 eV, and the next band begins 1.95 eV above that."]}, "run_times": {"this_property": ["Our DFT code, r²SCAN single point with density of states (18 atoms, 75 k-points, 600-point k-mesh for the density of states): 31 s on 16 vCPUs (Intel Xeon)."]}}